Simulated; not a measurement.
{"formula": "K2S3", "space_group": "Cmc2_1", "property": "surface energy and band edges", "of": {"face": "(1 1 0)", "termination": "K, with S at 0.20 Å and S at 1.28 Å beneath it as cut"}, "method": {"name": "r²SCAN+rVV10 on a slab, with HSE06 for the band edges that are marked so", "program": "dft", "known_error": "In our tests on ten faces, ionisation energies were on average 0.4 eV off in HSE06 and 0.8 in r²SCAN, and up to 1.1 and 1.7 too low (MgO), and seven faces' affinities 0.3 and 0.4 eV off on average, and up to 0.9 and 1.2; the surface energy is untested."}, "notes": ["The cut breaks 17.8 K–S (3.17 to 3.92 Å) bonds per nm², for the two new faces together.", "The slab is bare and stoichiometric. A learned potential (PET-OMat) chose its cut and starting positions, from which r²SCAN+rVV10 relaxed it, with its middle held. A reconstruction may have been missed.", "The remaining notes are on the crystal's structure and ground state.", "The gap in r²SCAN+rVV10 is typically 20 to 30% too narrow, by our tests."], "caution": "The crystal's structure or ground state is in some doubt; see the notes after the results.", "structure": {"cell": {"a": 7.263, "b": 9.904, "c": 7.325}, "sites": [["K", "4a", 0, 0.077, 0], ["K", "4a", 0, 0.395, 0.2266], ["S", "4a", 0, 0.2956, 0.6811], ["S", "8b", 0.2298, 0.341, 0.8424]], "relaxed_in": "r²SCAN+rVV10", "starting_structure": "a measured one from the Crystallography Open Database", "slab": {"atoms": 40, "thickness_A": 23.4, "surface_cell": {"a": 6.14, "b": 7.33, "gamma": 90.0}}}, "values": {"surface_energy_J_per_m2": 0.3, "ionisation_energy_eV": 4.02, "electron_affinity_eV": 2.46, "ionisation_energy_hse06_eV": 4.47, "electron_affinity_hse06_eV": 2.11, "gap_at_face_eV": 1.56, "tensile_surface_stress_averaged_over_directions_N_per_m": 0.0, "outer_atoms_move_out_from_slab_middle_A": {"K": -0.18}}, "ground_state": {"method": "r²SCAN+rVV10", "program": "dft", "energy_above_hull_meV_per_atom": 0, "magnetic_order": "none"}, "notes_on_the_results": {"notes": ["The remaining notes are on the crystal's structure and ground state.", "Learned potentials relaxed some other structures of this formula and put them higher, and DFT didn't calculate them, so one may still be lower."]}, "run_times": {"this_property": ["The learned potential PET-OMat, first guess at the structure, which DFT may not use (10 atoms): 9 s on 4 vCPUs (AMD EPYC).", "The learned potential PET-OMat, screening and relaxations of candidate slabs, 5 runs (at most 128 atoms): from 48 s (1 face) to 5.2 min (13 faces) on 16 vCPUs (AMD EPYC), summing to 11 min.", "r²SCAN+rVV10 single point, 12 runs: from 9 s (40 atoms, 12 k-points, cell with vacuum) to 4.3 min (60 atoms, 36 k-points, cell with vacuum) on 16 vCPUs, summing to 13 min.", "r²SCAN+rVV10 single point, 10 runs: from 15 s (10 atoms, 72 k-points) to 59 s (30 atoms, 9 k-points, cell with vacuum) on 4 vCPUs (Intel Xeon), summing to 5.1 min.", "r²SCAN+rVV10 relaxation in a fixed cell, 6 runs (9 k-points, cell with vacuum): from 11 s (30 atoms, 6 steps) to 41 s (30 atoms, 5 steps) on 16 vCPUs, summing to 2.5 min.", "r²SCAN+rVV10 single point with band energies, 3 runs (bands at 16 k-points, cell with vacuum): from 63 s (50 atoms, 9 k-points) to 82 s (40 atoms, 12 k-points) on 16 vCPUs (Intel Xeon), summing to 3.7 min.", "r²SCAN+rVV10 single point with band energies, 2 runs (10 atoms, bands at 1 k-point): 10 s (48 k-points) and 15 s (32 k-points) on 4 vCPUs (Intel Xeon).", "HSE06 single point with band energies (10 atoms, 48 k-points, bands at 2 k-points): 23 s on 16 vCPUs (Intel Xeon).", "HSE06 single point, 3 runs (30 atoms, 4 k-points, cell with vacuum): 16 to 31 s each on 16 vCPUs, summing to 78 s.", "Together these used 9.0 vCPU-hours.", "These runs were for 7 cuts of its faces together."]}}